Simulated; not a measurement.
{"formula": "Si2ON2", "space_group": "Cmc2_1", "property": "the elastic constants, and the bulk, shear and Young's moduli", "method": {"name": "small strains, starting from the crystal as relaxed in SCAN", "program": "VASP 6.6.1", "run_in": "SCAN", "as_run": ["VASP strained the relaxed crystal, in SCAN."], "in_general": "The cell is strained slightly along each independent direction, its atoms are relaxed, and the elastic constants are read from the stresses, in the ground state's own method and magnetic order. The moduli are Hill's means for a dense polycrystal at 0 K. They say how a perfect crystal gives at first, and nothing of when it yields or breaks. Our DFT code, VASP or ABINIT gives the forces and stresses, and our own scripts fit the constants to them. Outside our DFT code they also relax the atoms, and they correct VASP's stress for its cutoff."}, "notes": ["VASP strained the relaxed crystal, in SCAN."], "structure": {"cell": {"a": 8.867, "b": 5.489, "c": 4.846}, "sites": [["Si", "8b", 0.1767, 0.1509, 0], ["O", "4a", 0, 0.2124, 0.0526], ["N", "8b", 0.2178, 0.1243, 0.655]], "relaxed_in": "SCAN", "starting_structure": "a measured one from the Crystallography Open Database"}, "values": {"bulk_modulus_in_GPa": 138, "shear_modulus_in_GPa": 103, "Young's_modulus_in_GPa": 247}, "notes_on_the_results": {"notes": ["Elastic constants in GPa (atoms relaxed under strains of about 1%, x along a and y in the plane of a and b): C₁₁ = 325, C₁₂ = 78.5, C₁₃ = 52.2, C₂₂ = 251, C₂₃ = 33.2, C₃₃ = 346, C₄₄ = 147, C₅₅ = 64.0, C₆₆ = 79.8.", "A polycrystal, by Hill's mean: bulk modulus 138 GPa, shear modulus 103 GPa, Young's modulus 247 GPa, Poisson's ratio 0.20."]}, "run_times": {"this_calculation": ["The learned potential PET-OMat, finite-difference Hessian to precondition DFT's relaxation, 7 runs (10 atoms): 11 to 13 s each on 4 vCPUs (AMD EPYC), summing to 81 s.", "VASP, SCAN relaxation in a fixed cell for the elastic constants, 7 runs (10 atoms, 160 k-points): from 91 s (2 steps) to 5.7 min (4 steps) on 16 vCPUs, summing to 29 min.", "Together these used 7.8 vCPU-hours."]}}